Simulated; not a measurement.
{"formula": "KAuAsS3", "space_group": "C2/m", "property": "effective masses", "method": {"name": "r²SCAN+rVV10 without spin–orbit coupling or phonons, as the bare bands' conductivity masses, averaged over each edge's carriers at 300 K", "program": "The DFT code and BoltzTraP2 26.3.1", "known_error": "In our tests against HSE06 with spin–orbit coupling, r²SCAN's mean masses were 8% off for the electrons of 12 semiconductors and 13% off for the holes of nine, which were mostly too light."}, "notes": ["A carrier's mass is the harmonic mean over directions.", "The distance to the next band is the least at one k-point, among the states within 0.1 eV of the edge.", "Spin–orbit coupling on its heavy atoms can change the masses markedly.", "Coordinates of k are in the reciprocal axes of the conventional cell.", "The remaining notes are on the crystal's structure and ground state.", "The gap in r²SCAN+rVV10 is typically 20 to 30% too narrow, by our tests."], "values": {"electron_mass_mₑ": 0.42, "electron_masses_by_direction_mₑ": {"along b": 0.22, "at 7° from c": 0.59, "at 7° from the normal to the bc plane": 1.1}, "electron_density_of_states_mass_mₑ": 0.76, "effective_density_of_conduction_states_at_300_K_per_cm3": 1.7e+19, "conduction_bottom_at": "near k = (0.32, 0, −0.49)", "distance_to_the_next_conduction_band_eV": 0.81, "hole_mass_mₑ": 0.83, "hole_masses_by_direction_mₑ": {"along b": 0.45, "at 16° from [101]": 0.88, "at 9° from [10−1]": 4.5}, "hole_density_of_states_mass_mₑ": 1.1, "effective_density_of_valence_states_at_300_K_per_cm3": 2.8e+19, "valence_top_at": "zone-boundary point k = (1, 0, −0.5)", "distance_to_the_next_valence_band_eV": 0.22}, "structure": {"cell": {"a": 12.03, "b": 6.995, "c": 8.074, "beta": 116.7}, "sites": [["K", "4i", 0.2028, 0, 0.7337], ["Au", "4g", 0, 0.2291, 0], ["As", "4i", 0.4721, 0, 0.3333], ["S", "4i", 0.2774, 0, 0.1757], ["S", "8j", 0.0699, 0.2412, 0.3158]], "relaxed_in": "r²SCAN+rVV10", "starting_structure": "a calculated one from the Alexandria database"}, "ground_state": {"method": "r²SCAN+rVV10", "program": "dft", "energy_above_hull_meV_per_atom": 31, "magnetic_order": "none"}, "run_times": {"this_property": ["r²SCAN+rVV10 single point with band energies, 6 runs (12 atoms, 30 k-points): from 7 s (bands at 48 k-points) to 26 s (bands at 248 k-points) on 16 vCPUs, summing to 1.8 min.", "r²SCAN+rVV10 single point with band energies (12 atoms, 30 k-points, bands at 1 k-point): 8 s on 4 vCPUs (Intel Xeon).", "BoltzTraP2, band interpolation and Boltzmann transport (12 atoms, 4 bands, 758 irreducible k-points): 23 s on 4 vCPUs (Intel Xeon).", "Together these used 30 vCPU-minutes."]}}